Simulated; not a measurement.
{"formula": "Y2Pd4Al3", "space_group": "Cmce", "property": "Bader charges", "method": {"name": "r²SCAN, with Bader's analysis of the density", "program": "our DFT code", "known_error": "In our tests on over 100 crystals, our DFT code's and VASP's mean charges of an element differed by 0.01 e in the median, and by about 0.3 e at most, in perchlorates, where our DFT code's match a calculation with all the electrons."}, "notes": ["Sites are numbered by element in the order of the structure's list, and are given only where an element's atoms differ by 0.05 e or more.", "A Bader charge is not an oxidation state: in a salt it's usually smaller, and in an alloy it also counts how the atoms share the space.", "Our own script averages the atoms' charges, and gives any maximum of the density on a bond between two like atoms of a non-metal or metalloid to those atoms.", "Electrons between the atoms, as in an electride, count as an atom's unless the density has a maximum there."], "structure": {"cell": {"a": 5.562, "b": 15.29, "c": 7.571}, "sites": [["Y", "8f", 0, 0.1078, 0.4143], ["Pd", "8e", 0.25, 0.4371, 0.25], ["Pd", "8f", 0, 0.1829, 0.0203], ["Al", "4a", 0, 0, 0], ["Al", "8e", 0.25, 0.2703, 0.25]], "relaxed_in": "r²SCAN", "starting_structure": "a calculated one from the Alexandria database"}, "values": {"mean_charges_e": {"Y": 1.73, "Pd": -1.93, "Al": 1.42}, "charges_of_unlike_sites_e": {"Pd1": -1.66, "Pd2": -2.2, "Al1": 1.35, "Al2": 1.45}, "mean_basin_volumes_Å3": {"Y": 15.2, "Pd": 25.6, "Al": 9.3}}, "ground_state": {"method": "r²SCAN", "program": "our DFT code", "energy_above_hull_meV_per_atom": 6, "magnetic_order": "none"}, "run_times": {"this_property": ["Our DFT code, r²SCAN single point with Bader charges (18 atoms, 320 k-points): 26 s on 16 vCPUs (AMD EPYC)."]}}